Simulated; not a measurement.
{"formula": "Zr6CrRu5", "space_group": "Immm", "property": "electric field gradients and quadrupole couplings", "method": {"name": "r²SCAN", "program": "dft", "known_error": "In our tests on 74 crystals, none a known magnet or with a U, 83 quadrupole couplings lay typically 10% from the measured ones, but small ones can be far off, and in four salts with nearly degenerate d orbitals Fe's Mössbauer splittings were mostly 1.6 to 3 times too large."}, "notes": ["The gradients are for atoms at rest. Vzz is the tensor's principal value of largest size. A coupling is the size of eQVzz/h, for the isotope's tabulated quadrupole moment Q (Stone, IAEA, INDC(NDS)-0833, 2021). A site's number counts its element's sites in the structure's order.", "The gradients are those of the magnetic state, whose order, uneven filling of the orbitals or slight distortion can give a site a gradient or an asymmetry that the structure's symmetry forbids. Where it makes a site's atoms differ, the largest is given. An NQR line leaves out the hyperfine field of that order, which would split it.", "The remaining notes are on the crystal's structure and ground state.", "r²SCAN puts the magnetic metals Cr, Fe and Co too low in energy beside many of their compounds, so one that has been made can seem unstable, most of all where that element is among its competing phases.", "r²SCAN can give a metal moments that are too large, or that the real one lacks, and can choose the wrong order."], "caution": "Some of these results are doubtful; see the notes after them.", "values": {"sites": {"Zr1": {"Vzz_1e21_V_per_m2": -2.42, "asymmetry": 0.9, "isotope": "91Zr", "quadrupole_coupling_size_MHz": 10.3, "highest_NQR_line_MHz": 2.77}, "Zr2": {"Vzz_1e21_V_per_m2": 2.05, "asymmetry": 0.15, "isotope": "91Zr", "quadrupole_coupling_size_MHz": 8.73, "highest_NQR_line_MHz": 2.61}, "Cr": {"Vzz_1e21_V_per_m2": 0.64, "asymmetry": 0.38, "Vzz_axis": "along a", "isotope": "53Cr", "quadrupole_coupling_size_MHz": 2.31, "highest_NQR_line_MHz": 1.18}, "Ru1": {"Vzz_1e21_V_per_m2": -1.7, "asymmetry": 0.01, "isotope": "101Ru", "quadrupole_coupling_size_MHz": 18.9, "highest_NQR_line_MHz": 5.66}, "Ru2": {"Vzz_1e21_V_per_m2": 1.1, "asymmetry": 0.19, "isotope": "101Ru", "quadrupole_coupling_size_MHz": 12.2, "highest_NQR_line_MHz": 3.64}, "Ru3": {"Vzz_1e21_V_per_m2": null}}}, "structure": {"cell": {"a": 4.616, "b": 6.543, "c": 13.852}, "sites": [["Zr", "4g", 0, 0.2535, 0], ["Zr", "8l", 0, 0.2478, 0.332], ["Cr", "2b", 0, 0.5, 0.5], ["Ru", "2c", 0.5, 0.5, 0], ["Ru", "4i", 0, 0, 0.1646], ["Ru", "4j", 0.5, 0, 0.3328]], "relaxed_in": "r²SCAN", "starting_structure": "a calculated one from the Alexandria database"}, "ground_state": {"method": "r²SCAN", "program": "dft", "energy_above_hull_meV_per_atom": 44, "magnetic_order": "ferromagnetic"}, "notes_on_the_results": {"notes": ["In 10²¹ V/m², Vzz comes out as −0.29 (asymmetry 0.07) at Ru3. That isn't given as a value, since it changes much with the k-points.", "At Cr, a coarser mesh of k-points changes the gradient by 11%.", "By Löwdin's projections, Cr's d orbitals hold 5.06 electrons, and dxy + dx²−y² − (dxz + dyz)/2 − dz² is +0.07, with z along the axis of Vzz. These counts move charge from anions to cations, so they compare only between sites with like neighbours, and to about 0.03 electron. A positive imbalance makes Vzz more positive, but uneven p orbitals, which aren't counted, often outweigh it.", "At Zr1, Zr2, Ru1 and Ru2, a coarser mesh of k-points may change the gradient by up to a quarter, or by 0.04 × 10²¹ V/m² where it is small.", "Where the asymmetry is near 1, Vzz's sign and axis say little."]}, "run_times": {"this_property": ["r²SCAN single point with electric field gradients, 2 runs (12 atoms, spin-polarised): 44 s (432 k-points) and 92 s (960 k-points) on 16 vCPUs (AMD EPYC).", "r²SCAN single point (12 atoms, 576 k-points, spin-polarised): 64 s on 16 vCPUs (AMD EPYC).", "Together these used 53 vCPU-minutes."]}}